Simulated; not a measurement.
{"formula": "ScAg2Al", "space_group": "Fm-3m", "property": "surface energy and work function", "of": {"face": "(1 1 1)", "terminations": ["half a plane of Ag, with Sc at 0.95 Å beneath it as cut", "half a plane of Ag, with Al at 0.95 Å beneath it as cut"]}, "method": {"name": "r²SCAN on a slab", "program": "dft", "known_error": "In our r²SCAN tests, work functions were 0.2 eV too low on average and up to 0.7 (37 faces of 16 crystals), and five elements' mean surface energies within 21% of measurement; compounds' are untested."}, "notes": ["The surface stress is rough: in our test on one face of a metal, it went from 0.8 to 1.9 N/m with the mesh and the thickness.", "The cut leaves half of one plane on each side, and a face that ends in a whole plane can have very different values.", "The cut breaks 16.1 Ag–Ag (3.28 Å), 16.1 Ag–Al (2.84 Å), 16.1 Sc–Ag (2.84 Å) and 16.1 Sc–Al (3.28 Å) bonds per nm², for the two new faces together.", "The slab's two sides differ, so its energy and stress are their means, and any pair of numbers is in the order of the terminations.", "The slab is bare and stoichiometric. A learned potential (PET-OMat) chose its cut and starting positions, from which r²SCAN relaxed it, with its middle held. A reconstruction may have been missed, and no other thickness was tried."], "structure": {"cell": {"a": 6.559}, "sites": [["Sc", "4a", 0, 0, 0], ["Ag", "8c", 0.25, 0.25, 0.25], ["Al", "4b", 0.5, 0.5, 0.5]], "relaxed_in": "r²SCAN", "starting_structure": "a measured one from the Crystallography Open Database", "slab": {"atoms": 32, "thickness_A": 15.1, "surface_cell": {"a": 4.64, "b": 8.03, "gamma": 90.0}}}, "values": {"mean_surface_energy_J_per_m2": 1.42, "work_function_eV": [3.54, 4.14], "mean_tensile_surface_stress_averaged_over_directions_N_per_m": 1.5, "outer_atoms_move_out_from_slab_middle_A": [{"Ag": -0.38}, {"Ag": -0.18}]}, "ground_state": {"method": "r²SCAN", "program": "dft", "energy_above_hull_meV_per_atom": 0, "magnetic_order": "none"}, "notes_on_the_results": {"notes": ["Another cut of this face gives 1.37 J/m², as the mean of its two sides."]}, "run_times": {"this_property": ["The learned potential PET-OMat, first guess at the structure, which DFT may not use (4 atoms): 7 s on 4 vCPUs (AMD EPYC).", "The learned potential PET-OMat, screening and relaxations of candidate slabs, 3 runs (at most 112 atoms): from 31 s (1 face) to 1.9 min (8 faces) on 16 vCPUs, summing to 3.0 min.", "r²SCAN relaxation in a fixed cell, 5 runs (cell with vacuum): from 17 s (16 atoms, 64 k-points, 4 steps) to 2.0 min (32 atoms, 40 k-points, 7 steps) on 16 vCPUs (AMD EPYC), summing to 4.0 min.", "r²SCAN single point, 6 runs: from 17 s (20 atoms, 144 k-points, cell with vacuum) to 1.7 min (32 atoms, 84 k-points, cell with vacuum) on 16 vCPUs (AMD EPYC), summing to 4.3 min.", "r²SCAN single point, 4 runs: from 33 s (4 atoms, 2,592 k-points) to 60 s (4 atoms, 3,024 k-points) on 4 vCPUs (AMD EPYC), summing to 3.0 min.", "Together these used 3.2 vCPU-hours.", "These runs were for 5 cuts of its faces together."]}}